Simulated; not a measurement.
{"formula": "NaBa4Sb3O12", "space_group": "Im-3m", "property": "point defect", "of": {"defect": "Na vacancy"}, "method": {"name": "r²SCAN supercell at one k-point, searched from several starting structures in PBEsol, corrected for its size, and set against HSE06's band edges", "program": "VASP 6.6.1, with our DFT code for the band edges and the permittivity, and pydefect 0.10.1 for the correction", "known_error": "This sort of defect wasn't checked systematically, but donors' levels deeper than 0.1 eV were 0.4 eV from measured ones on average, and anion vacancies' 0.6 eV, and localised holes were up to 0.8 eV too deep; formation energies were 0.5 eV off for Schottky and Frenkel pairs, nearly all in halides, and a like calculation of neutral oxygen vacancies was 0.8 eV off."}, "notes": ["Charges from +1 to −1 were calculated, in a supercell of 80 atoms whose images lie 11.7 Å apart. There, at one mean-value k-point, away from Γ, VASP relaxed eight defect structures with PBEsol, and then, with r²SCAN, the best at each charge that the defect held. A relaxation stops, often at its first step in the second functional, once it is predicted to gain under 4 meV more in the first or 8 meV in the second, and that gain is counted. One that runs out of steps may have up to 50 meV left. The size correction (after Kumagai and Oba) uses a static permittivity of 23.", "The remaining notes are on the crystal's structure and ground state.", "The gap in r²SCAN is typically 20 to 30% too narrow, by our tests."], "caution": "Some of these results are doubtful; see the notes after them.", "structure": {"cell": {"a": 8.3}, "sites": [["Na", "2a", 0, 0, 0], ["Ba", "8c", 0.25, 0.25, 0.25], ["Sb", "6b", 0, 0.5, 0.5], ["O", "12d", 0.25, 0, 0.5], ["O", "12e", 0.2724, 0, 0]], "relaxed_in": "r²SCAN", "starting_structure": "a measured one from the Crystallography Open Database"}, "values": {"host_band_gap_eV": 3.58, "stable_charges": [0, -1], "further_charges_may_be_stable": true, "transition_levels": [{"charges": "0/-1", "above_valence_band_eV": 0.68, "below_conduction_band_eV": 2.9, "kind": "hole localised at the defect"}], "formation_energy_with_fermi_level_at_valence_band_top_eV": {"+1": 2.4, "0": 2.08, "-1": 2.76}, "formation_energy_with_fermi_level_in_mid_gap_eV": 0.97, "growth_for_these_energies": {"favours_the_defect": "most", "chemical_potentials_from_elements_at_0_K_eV": {"Na": -3.33}, "in_equilibrium_with": ["O₂ gas at 1000 K and 1 bar", "solid BaSb₂O₆ from the Materials Project", "solid Ba₄Sb₂O₉ (structure by analogy)"]}, "opposite_growth": {"chemical_potentials_from_elements_at_0_K_eV": {"Na": -1.29}, "in_equilibrium_with": ["solid NaBa₃SbO₆ from the Materials Project", "solid Ba₂Sb₂O₅ from the Materials Project", "solid Na₃SbO₄ from the Materials Project"], "adds_to_formation_energy_eV": 2.04}, "unpaired_electrons": {"0": 1, "-1": 0}, "capture_of_a_carrier": {"charge_before": 0, "captures": "electron", "zero_phonon_line_eV": 2.9, "relaxation_energy_eV": 1.14, "mean_phonon_energy_meV": 53, "huang_rhys_factor": 21.5, "classical_barrier_to_nonradiative_capture_eV": 0.68, "emission_peak_if_radiative_eV": 1.76, "emission_width_at_300_K_eV": 0.66}}, "ground_state": {"method": "r²SCAN", "program": "our DFT code", "energy_above_hull_meV_per_atom": 0, "magnetic_order": "none"}, "notes_on_the_results": {"notes": ["Aligned by the mean electrostatic potential, HSE06's valence-band top lies 0.83 eV below r²SCAN's, and its conduction-band bottom 0.29 eV above r²SCAN's, whose gap is 2.46 eV with the supercell's settings. These values leave out spin–orbit coupling, which hardly changes the ground state's gap. Unless it is said below, a deep level stays put while those edges move, so its depth changes by that edge's shift.", "At the level (0/−1) the hole is localised on a single O (one with 4 Ba and 1 Sb neighbours). Its energy is taken from the orbital that it empties, in the distorted cell with that orbital filled, since r²SCAN would spread it out, and moves with the valence-band top from r²SCAN to HSE06. It isn't known whether the defect can turn positive, since no starting structure put a second hole into the first one's distortion.", "At a charge of −1, its 6 nearest O (at first 2.26 Å away) move by under 0.05 Å on average. At a charge of 0 the defect has the localised hole. 62% of its orbital is on one O, with 22% on another O nearby. The first O's bond to Sb, of 1.89 Å, lengthens by 0.06 Å, and its 4 bonds to Ba, of 2.86 Å, change by between −0.05 and +0.26 Å. The O moves 0.22 Å relative to those neighbours.", "At a charge of +1 it or the atoms near it can rearrange, but the best such structure that was found misses being stable by 0.31 eV where it comes nearest: one O atom nearby moves 1.8 Å, and then has 1 O at 1.48 Å.", "At a charge of 0 the defect can capture an electron from the conduction-band bottom, which frees 2.90 eV. The atoms then move, by 3.1 amu^½ Å in mass-weighted distance, and give 1.14 eV to phonons, so the emission peaks at 1.76 eV. Of that relaxation, 0.34 eV is the correction for the cell's size, mostly for the ions' polarisation beyond it. The motion and its forces are only those within the cell. By the forces that set off that motion, the phonons' mean energy is 53 meV, and so the Huang–Rhys factor is 21. That makes the band 0.58 eV wide at half its height in the cold, and 0.66 eV at 300 K. The two states' parabolas cross 0.68 eV up, which is the classical barrier to capture without light. Any error in HSE06's gap passes into these energies. Stiff modes rule the phonons' mean energy, so the Huang–Rhys factor is a lower bound. In our tests in GaN, this method's emission peaks were 0.15 to 0.9 eV too low.", "By this method a hole also traps itself in the perfect crystal, by 0.47 eV, so no more than the rest of its depth binds it to the defect.", "O₂ is taken as no richer than at 1000 K and 1 bar, and all else is at 0 K. With the Fermi level less than 0.82 eV below the conduction-band bottom its energy is below zero, so it would form until it had pushed the Fermi level back.", "Only the nearest neighbours are listed, so longer bonds may be left out. HSE06 often makes so wide a gap too narrow, by a few tenths of an eV or, in the widest, by over 2 eV, so levels may lie further from one edge or both than is given, and one just inside the true gap may be missed. The edges' error also passes into the formation energies of charged states, and of those with a shallow or localised carrier."]}, "run_times": {"this_property": ["Our DFT code, r²SCAN single point (20 atoms, 32 k-points): 13 s on 4 vCPUs (Intel Xeon).", "Our DFT code, HSE06 single point (20 atoms, 32 k-points): 36 s on 16 vCPUs (Intel Xeon).", "Our DFT code, r²SCAN single point with band energies (20 atoms, 4×4×4 k-mesh, bands at 4 k-points): 13 s on 4 vCPUs (Intel Xeon).", "Our DFT code, r²SCAN DFPT Γ-point phonons, permittivity and Born charges with their ground state (20 atoms, 4×4×4 k-mesh, further k-points of its own for the field's response): 60 s on 16 vCPUs (Intel Xeon).", "pydefect, finite-size charge corrections, 10 runs: 2 to 3 s each on 4 vCPUs, summing to 22 s.", "Its runs, timed or not, include those on the perfect crystal, and any on an element, but not those behind its hull of competing phases."]}}